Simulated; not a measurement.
{"formula": "LaRh", "space_group": "P6_3/mmc", "property": "relaxed structure and formation energy", "method": {"name": "r²SCAN", "program": "dft", "known_error": "On alloys and other crystals with few anions or none in our tests, it missed measured formation enthalpies by 0.05 eV per atom and volumes by 1.5% on average. Its competing phases and elements may have used any of our builds. Put on one zero, their energies agreed within 0.13 meV per atom in nine of ten, but about one magnetic run in fifty ended in another state."}, "notes": ["A learned potential took the relaxation's first steps, and DFT finished it. No distortion of lower symmetry was looked for, except any that an order of spins or orbitals brings, so the crystal may be unstable against one.", "The hull is built from a list of measured and predicted phases of these elements, in the same method. Most of those were relaxed by a learned potential and then loosely by DFT, which in a few left the potential's cell as it was.", "In our tests the cohesive energies of 22 transition metals missed by 0.4 eV per atom on average, and a compound carries its elements' errors in proportion.", "The states at the Fermi level are averaged over about 0.1 eV.", "The formation energy is relative to double hcp La and fcc Rh."], "structure": {"cell": {"a": 4.406, "c": 5.893}, "sites": [["La", "2c", "1/3", "2/3", 0.25], ["Rh", "2a", 0, 0, 0]], "relaxed_in": "r²SCAN", "before_relaxation": {"source": "a calculated one from the Alexandria database", "space_group": "P6_3/mmc", "cell": {"a": 4.428, "c": 5.903}, "sites": [["La", "2c", "1/3", "2/3", 0.25], ["Rh", "2a", 0, 0, 0]]}}, "values": {"formation_energy_eV_per_atom": -0.812, "energy_above_hull_meV_per_atom": 0, "cohesive_energy_eV_per_atom": 5.5, "band_gap_eV": 0.0, "states_at_fermi_level_per_eV_per_atom": 0.32, "unenhanced_sommerfeld_coefficient_mJ_per_K2_per_mol_of_atoms": 0.76, "density_g_per_cm3": 8.11, "volume_Å3_per_atom": 24.76, "magnetic_order": "none", "dimensions_of_bonding": 3, "is_polar": false, "nearest_neighbours_Å": {"La–Rh": 2.94}, "neighbours": {"La": "6 Rh at 2.94 Å and 6 La at 3.89 Å", "Rh": "6 La at 2.94 Å and 2 Rh at 2.95 Å"}, "lowest_mixture_of_other_formulas": [{"formula": "La4Rh3", "space_group": "I-43d", "share_of_atoms": 0.7, "formation_energy_eV_per_atom": -0.736, "structure_is_from": "the Materials Project"}, {"formula": "LaRh2", "space_group": "Fd-3m", "share_of_atoms": 0.3, "formation_energy_eV_per_atom": -0.731, "structure_is_from": "the Materials Project"}], "energy_above_that_mixture_meV_per_atom": -78}, "measured": ["Measured on LaRh (Cmcm): formation enthalpy -113 kJ/mol (298 K, high temperature calorimetry).", "Measured on LaRh (Cmcm): formation enthalpy -113 kJ/mol, or -0.584 eV/atom (298 K, high temperature calorimetry)."], "notes_on_the_results": {"notes": ["Another structure of this formula, one from the Materials Project in space group Cmcm, lies 43 meV per atom above the crystal.", "The relaxed crystal is itself among the listed phases, one from Alexandria.", "No lower state came from starting with parallel spins."]}, "run_times": {"relaxation_and_ground_state": ["The learned potential PET-MAD, first guess at the structure, which DFT may not use (4 atoms): 12 s on 4 vCPUs (Intel Xeon).", "r²SCAN single point, 4 runs (4 atoms): from 5 s (384 k-points, light settings) to 8 s (384 k-points, spin-polarised, light settings) on 4 vCPUs (AMD EPYC), summing to 27 s.", "r²SCAN relaxation (4 atoms, 567 k-points, 5 steps): 10 s on 4 vCPUs (AMD EPYC).", "r²SCAN relaxation (4 atoms, 2,475 k-points, 4 steps): 11 s on 16 vCPUs (AMD EPYC).", "r²SCAN single point with band energies (4 atoms, 567 k-points, bands at 182 k-points): 10 s on 4 vCPUs (AMD EPYC).", "Together these used 6.9 vCPU-minutes."]}}